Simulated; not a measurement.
{"formula": "Cs3Mn3V4O16", "space_group": "P-1", "property": "magnetocrystalline anisotropy and orbital moments", "method": {"name": "r²SCAN with spin–orbit coupling, in the projected form, by second variation, without the spins' canting", "program": "dft", "known_error": "Our tests hardly cover such a crystal, and so don't give its error. r²SCAN has no unique form for spins that can tilt. On 60 random magnets with small cells, in the DFT code but with older PAW data and coarser k-meshes, the spin–orbit part in its multicollinear form, which we trust less, differed from the projected form's by a median of 21%, and had the other sign for 6."}, "notes": ["These values belong to the calculated collinear order, which may well not be the real one, and another order would have others.", "The anisotropy field is 2K/M, the magnetic hardness is √(K/μ₀M²), and the bound on the energy product is for a coercivity as large as that field.", "The anisotropy is for 0 K, and includes the dipolar energy. We haven't tested the orbital moments against measurements.", "An element's sites are numbered as they come in the structure.", "The remaining notes are on the crystal's structure and ground state.", "In our tests on oxides, the gap in r²SCAN with a U missed measured ones by 0.5 eV on average, and was about as often too wide as too narrow.", "r²SCAN+U can choose the wrong magnetic order, or give one to a crystal that really has none."], "caution": "Some of these results are doubtful; see the notes after them.", "structure": {"cell": {"a": 5.208, "b": 7.494, "c": 11.545, "alpha": 77.85, "beta": 89.85, "gamma": 82.47}, "sites": [["Cs", "1a", 0, 0, 0], ["Cs", "2i", 0.1223, 0.261, 0.4829], ["Mn", "1e", 0.5, 0.5, 0], ["Mn", "2i", 0.0095, 0.4399, 0.1314], ["V", "2i", 0.4708, 0.8669, 0.7676], ["V", "2i", 0.4747, 0.328, 0.7631], ["O", "2i", 0.1714, 0.4536, 0.746], ["O", "2i", 0.1958, 0.3876, 0.9922], ["O", "2i", 0.2132, 0.2359, 0.2332], ["O", "2i", 0.3041, 0.7292, 0.8705], ["O", "2i", 0.3408, 0.6049, 0.1304], ["O", "2i", 0.3453, 0.8942, 0.6347], ["O", "2i", 0.3839, 0.6389, 0.3634], ["O", "2i", 0.4533, 0.0858, 0.8115]], "relaxed_in": "r²SCAN+U (U = 1.7 eV on Mn and 1 eV on V)", "starting_structure": "a measured one from the Crystallography Open Database"}, "values": {"anisotropy_constant_MJ_per_m3": 0.3, "anisotropy_energy_meV_per_magnetic_atom": 0.27, "easy_axis": "[1 0.78 −0.05]", "hard_axis": "[1 −0.52 −0.79]", "direction_is_clear_of_the_known_error": null, "anisotropy_field_T": 2.4, "magnetic_hardness_parameter": 1.92, "bound_on_the_energy_product_kJ_per_m3": 20, "spin_magnetisation_T": 0.32, "orbital_moments_μB": {"spins along [1 0.78 −0.05]": {"Mn1": -0.002, "Mn2": -0.022, "O2": -0.002}, "spins along [1 −0.72 0.46]": {"Mn1": -0.017, "Mn2": -0.002, "O2": -0.002}}}, "ground_state": {"method": "r²SCAN+U", "program": "dft", "energy_above_hull_meV_per_atom": 0, "magnetic_order": "ferromagnetic", "kind_of_order_is_decided_in_this_method": false}, "notes_on_the_results": {"notes": ["These values may be far off, even in sign, since it is an insulator whose Mn has 4 of one spin's d orbitals, and none of the other's, over 80% full.", "Spin–orbit coupling is added to the collinear state by second variation. In r²SCAN the spin moments within atomic spheres are Mn1 3.24, Mn2 3.28, V1 0.07, V2 0.05, O2 −0.03, O4 0.06, O5 0.03 μB. This calculation leaves out the U, so its moments and gap differ from the ground state's. Without spin–orbit coupling, and on a rough k-mesh, the gap is about 0.8 eV.", "The easiest direction comes out as [1 0.78 −0.05]. Spins along [1 −0.72 0.46] cost 0.272 meV per magnetic atom more, and along [1 −0.52 −0.79], the hardest, 0.348. The barrier between the first two is K = 0.300 MJ/m³. In our tests on insulators semilocal functionals have missed by as much as this K, so which direction is easiest is in some doubt.", "In meV per magnetic atom, the energy along [1 −0.72 0.46] less that along [1 0.78 −0.05] is made of +0.272 from spin–orbit coupling in second variation and +0.000 from the dipolar fields between the atoms (without a sample's shape). Half the change in each element's spin–orbit energy is Cs +0.000, Mn +0.276, V +0.006, O −0.008. That splits what two elements cause together equally between them, and would add up to the first part if second order were exact.", "Orbital moments are means over a site's atoms, projected on orthogonalised (Löwdin) atomic orbitals, in second variation, and positive where parallel to the atom's spin.", "The dipolar part is summed over the spin density of the run without spin–orbit coupling. It leaves out each atom's field on itself, taking an atom to be all the points that lie nearest to it. With touching spheres as the atoms, it would be +0.008 meV per magnetic atom, in place of +0.000.", "In its projected form, r²SCAN sees the spin density only along the direction that is being tested, so a tilt of the spins away from that direction has no exchange field. Symmetry lets the spins cant when they lie along some of these directions. The projected form leaves out the energy of that canting, which can exceed the whole anisotropy, and reverse its sign. Second variation in the multicollinear form, which includes canting but can also give an ion a false anisotropy, above all one of spin ½, would make the whole energy along [1 −0.72 0.46] less that along [1 0.78 −0.05] +0.275 meV per magnetic atom, in place of +0.272.", "The finest k-mesh has 320 points, with a smearing of 0.05 eV. The directions are compared by their free energies at that smearing. The PAW data and the cutoff, of 594 eV, are the defaults of the DFT code.", "The remaining notes are on the crystal's structure and ground state.", "The magnetic order is undecided, since the lowest states are too close to rank with confidence."]}, "run_times": {"this_property": ["r²SCAN single point, 2 runs (26 atoms, spin-polarised): 56 s (30 k-points) and 67 s (40 k-points) on 8 vCPUs (Intel Xeon).", "NumPy and SciPy, dipolar sum over the spin density: 34 s on 8 vCPUs (Intel Xeon).", "r²SCAN single point with force-theorem magnetic anisotropy, continued from the converged state, 3 runs (26 atoms, 40 k-points, spin-polarised): from 3.8 min to 13 min (320-point k-mesh for the non-self-consistent bands) on 8 vCPUs (Intel Xeon), summing to 30 min.", "Together these used 4.4 vCPU-hours."]}}